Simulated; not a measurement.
{"formula": "Cs2KYbBr6", "space_group": "Fm-3m", "property": "relaxed structure and formation energy", "method": {"name": "r²SCAN+rVV10", "program": "dft", "known_error": "On compounds with a large volume per atom in our tests, it missed measured formation enthalpies by 0.06 eV per atom and volumes by 1.7% on average. Its competing phases and elements may have used any of our builds. Put on one zero, their energies agreed within 0.13 meV per atom in nine of ten, but about one magnetic run in fifty ended in another state."}, "notes": ["A learned potential took the relaxation's first steps, and DFT finished it. No distortion of lower symmetry was looked for, except any that an order of spins or orbitals brings, so the crystal may be unstable against one.", "The values with spin–orbit coupling rest on a further run, with no atom moved and the spins started along c. All the others leave it out.", "The hull is built from a list of measured and predicted phases of these elements, in the same method. Most of those were relaxed by a learned potential and then loosely by DFT, which in a few left the potential's cell as it was.", "The formation energy is relative to bcc Cs, bcc K, fcc Yb and solid Br₂.", "Our list of phases has no other structure of this formula, so none was compared.", "r²SCAN binds trivalent Yb too weakly, by about 0.6 eV for each Yb atom beyond its usual error, and divalent YbCl₂ by 0.4, in our tests against measurement. It also puts Yb's filled 4f levels too high, which narrows the gap of a compound of divalent Yb or closes it.", "Its gap is called direct or indirect in the zone of the magnetic cell, which is twice as large as the crystal's primitive cell and folds its bands.", "Beside the open 4f shell of trivalent Ce, Eu or Yb, the gap in r²SCAN+rVV10 usually opens at the 4f levels, and was 4 to 8 times too narrow in our tests on five oxides.", "r²SCAN+rVV10 can choose the wrong magnetic order, or give one to a crystal that really has none."], "caution": "Some of these results are doubtful; see the notes after them.", "values": {"formation_energy_eV_per_atom": -2.004, "energy_above_hull_meV_per_atom": 21, "cohesive_energy_eV_per_atom": 3.36, "band_gap_eV": 0.43, "gap_is_direct": false, "least_direct_gap_eV": 0.45, "density_g_per_cm3": 4.11, "volume_Å3_per_atom": 38.64, "magnetic_order": "antiferromagnetic", "kind_of_order_is_decided_in_this_method": false, "net_moment_μB_per_formula_unit": 0.0, "formation_energy_with_spin_orbit_eV_per_atom": -2.01, "band_gap_with_spin_orbit_eV": 0.37, "dimensions_of_bonding": 3, "is_polar": false, "nearest_neighbours_Å": {"Yb–Br": 2.73, "K–Br": 3.05, "Cs–Br": 4.09}, "neighbours": {"Cs": "12 Br at 4.09 Å [CsBr₁₂ cuboctahedron]", "K": "6 Br at 3.05 Å [KBr₆ octahedron]", "Yb": "6 Br at 2.73 Å [YbBr₆ octahedron]", "Br": "1 Yb at 2.73 Å, 1 K at 3.05 Å and 4 Cs at 4.09 Å"}, "lowest_mixture_of_other_formulas": [{"formula": "Cs3YbBr6", "space_group": "P4_2/m", "share_of_atoms": 0.667, "formation_energy_eV_per_atom": -2.053, "structure_is_by_analogy": true}, {"formula": "K2YbBr5", "space_group": "Pnma", "share_of_atoms": 0.267, "formation_energy_eV_per_atom": -1.966, "structure_is_by_analogy": true}, {"formula": "KBr", "space_group": "Fm-3m", "share_of_atoms": 0.067, "formation_energy_eV_per_atom": -1.979, "structure_is_from": "the Materials Project"}], "energy_above_that_mixture_meV_per_atom": 21}, "structure": {"cell": {"a": 11.562}, "sites": [["Cs", "8c", 0.25, 0.25, 0.25], ["K", "4a", 0, 0, 0], ["Yb", "4b", 0.5, 0.5, 0.5], ["Br", "24e", 0.2639, 0, 0]], "relaxed_in": "r²SCAN+rVV10", "before_relaxation": {"source": "a guess, made by putting other elements into another crystal's structure, and relaxing or resizing it with learned potentials", "space_group": "Fm-3m", "cell": {"a": 11.686}, "sites": [["Cs", "8c", 0.25, 0.25, 0.25], ["K", "4a", 0, 0, 0], ["Yb", "4b", 0.5, 0.5, 0.5], ["Br", "24e", 0.2646, 0, 0]]}}, "notes_on_the_results": {"notes": ["The relaxed crystal is itself among the listed phases, one built by analogy with a form of Cs₂KYBr₆.", "The magnetic order is undecided, since the lowest states are too close to rank with confidence. The spins lie 8.1 Å or more apart and hardly couple, so they would be paramagnetic at all but the lowest temperatures.", "A distortion to a lower symmetry strains the crystal by up to 0.9% and shifts atoms by up to 0.01 Å, which is averaged out in the structure that is given.", "Spin–orbit coupling changes the gap by at most a third, and on average narrows the direct gaps by under a third of the least one, so the bands are taken not to be inverted by it."]}, "run_times": {"relaxation_and_ground_state": ["The learned potential PET-MAD, first guess at the structure, which DFT may not use (10 atoms): 9 s on 4 vCPUs (AMD EPYC).", "r²SCAN+rVV10 single point, 7 runs (10 atoms): from 15 s (3×3×3 k-mesh, spin-polarised, light settings) to 42 s (3×3×3 k-mesh, spin-polarised) on 4 vCPUs (AMD EPYC), summing to 2.6 min.", "r²SCAN+rVV10 single point, 2 runs (20 atoms, 32 k-points, spin-polarised, light settings): 22 to 39 s each on 16 vCPUs.", "r²SCAN+rVV10 relaxation, 3 runs (spin-polarised): from 42 s (10 atoms, 6×6×6 k-mesh, 2 steps) to 2.9 min (20 atoms, 108 k-points, 4 steps) on 16 vCPUs (Intel Xeon), summing to 4.7 min.", "r²SCAN+rVV10 single point, 4 runs (10 atoms, spin-polarised, light settings): from 9 s (3×3×3 k-mesh) to 18 s (50 k-points) on 4 vCPUs, summing to 55 s.", "r²SCAN+rVV10 single point, 4 runs (spin-polarised): from 8 s (20 atoms, 64 k-points) to 11 s (20 atoms, 32 k-points, light settings) on 16 vCPUs, summing to 41 s.", "r²SCAN+rVV10 relaxation (10 atoms, 4×4×4 k-mesh, spin-polarised, 7 steps): 12 s on 16 vCPUs (AMD EPYC).", "r²SCAN+rVV10 single point with band energies, 4 runs (20 atoms, spin-polarised): from 9 s (25 k-points, bands at 7 k-points) to 61 s (64 k-points, bands at 18 k-points) on 16 vCPUs, summing to 1.9 min.", "r²SCAN+rVV10+SOC single point with band energies, 2 runs (20 atoms, 25 k-points): 55 s (with a search for the band edges over many further k-points) and 64 s (bands at 7 k-points) on 16 vCPUs (Intel Xeon).", "Together these used 3.0 vCPU-hours."]}}